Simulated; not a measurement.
{"formula": "Sr2Ir2O7", "space_group": "Fd-3m", "property": "magnetic ordering temperature, exchange couplings and magnons", "method": {"name": "r²SCAN linear response, with a classical Monte Carlo", "program": "The DFT code and UppASD 6.0.2"}, "notes": ["These values belong to the calculated collinear order, which may well not be the real one, and another order would have others.", "The spins are turned slightly, with all the electrons free to relax, and the energy is mapped on E = −Σ J e·e over pairs of unit vectors, so a positive J favours parallel spins.", "The model leaves out anisotropy, which can hold a collinear order against a small gain.", "The Curie–Weiss temperature is much rougher than an ordering temperature, and can have the wrong sign where couplings compete.", "A coupling's neighbours are the number of such pairs that an atom of its first site has, on average.", "An element's sites are numbered as they come in the structure.", "The values leave out spin–orbit coupling.", "The remaining notes are on the crystal's structure and ground state.", "Without a U, r²SCAN can turn an insulating oxide or halide with moments into a metal.", "r²SCAN can give a metal moments that are too large, or that the real one lacks, and can choose the wrong order."], "caution": "Some of these results are doubtful; see the notes after them.", "structure": {"origin_choice": 2, "cell": {"a": 10.43}, "sites": [["Sr", "16c", 0, 0, 0], ["Ir", "16d", 0.5, 0.5, 0.5], ["O", "8a", 0.125, 0.125, 0.125], ["O", "48f", 0.433, 0.125, 0.125]], "relaxed_in": "r²SCAN", "starting_structure": "a calculated one from the Alexandria database"}, "values": {"curie_temperature_K": null, "mean_field_temperature_K": null, "curie_weiss_temperature_K": 15, "model_keeps_the_order": false, "magnon_bandwidth_meV": null, "mean_spins_with_what_they_induce_μB": {"Ir": 0.41, "O1": 0.17}, "chief_couplings": [{"pair": "Ir–Ir", "distance_Å": 3.69, "neighbours": 6, "J_meV": -1.32}, {"pair": "Ir–Ir", "distance_Å": 6.39, "neighbours": 12, "J_meV": 0.47}, {"pair": "Ir–Ir", "distance_Å": 7.37, "neighbours": 6, "J_meV": 0.61}, {"pair": "Ir–Ir", "distance_Å": 7.37, "neighbours": 6, "J_meV": -0.33}, {"pair": "O1–O1", "distance_Å": 4.52, "neighbours": 4, "J_meV": 6.59}, {"pair": "O1–O1", "distance_Å": 7.37, "neighbours": 12, "J_meV": -0.13}, {"pair": "Ir–O1", "distance_Å": 6.77, "neighbours": 6, "J_meV": 0.09}, {"pair": "Ir–O1", "distance_Å": 6.77, "neighbours": 2, "J_meV": -0.04}]}, "ground_state": {"method": "r²SCAN", "program": "dft", "energy_above_hull_meV_per_atom": 70, "magnetic_order": "ferromagnetic"}, "notes_on_the_results": {"notes": ["No d or f shell in it has a moment of over 0.25 μB, so the model takes the atoms with the largest moments for its spins. Such moments needn't act as rigid spins, so its temperatures may be far off.", "An oxide or a halide without a gap is often a false metal, whose couplings can be far from the real crystal's.", "In this calculation it is a metal.", "All of one atom's couplings add up to: Ir +2.01, O1 +25.9 meV. The model fades them out between 12 and 24 Å, and each sum is of the faded ones, though the chief couplings are given whole.", "Cooled in UppASD, the model ends in a spiral or canted state, 0.81 meV per spin below this order. That gain is 14.0% of the cooled state's energy. In that state the Ir–Ir pairs at 3.69 Å that are parallel in this order have a mean cosine of −0.31, and the Ir–Ir pairs at 7.37 Å that are parallel in this order have a mean cosine of −0.19.", "In a classical Monte Carlo (UppASD) the cooled state orders at 59 K, against 97 K in mean field. Since that state isn't the collinear order that was calculated, neither of its temperatures is given as a value. Couplings from small turns may not hold so far from the calculated order, so they suggest only that turning some spins would lower it. Moments this small change their size as they turn, which the model leaves out, so the temperatures may be wrong by a factor of two or more.", "The response is on a k-mesh of 343 points, with a smearing of 0.1 eV.", "A metal's distant couplings converge slowly. In our test on 142 metals of up to 16 atoms, by the force theorem, a k-mesh 1.5 times as fine, with the couplings faded out by 36 Å, changed the mean-field temperature by a median 1%. It changed those stiffnesses and magnon speeds that we would give as values by a median 3%, and one in ten by over 14%, and it reversed the order's stability against small turns in 9 of the metals.", "The remaining notes are on the crystal's structure and ground state.", "The crystal lies 70 meV per atom above another structure of this formula, one built by analogy with a form of Sr₂Sb₂O₇, in space group Imma.", "Spin–orbit coupling takes the ground state's density of states at the Fermi level from 0.55 to 0.39 per eV per atom. So large a change may come from a sharp peak, and is then unreliable."]}, "run_times": {"this_property": ["r²SCAN single point (22 atoms, 4×4×4 k-mesh, spin-polarised, light settings): 19 s on 4 vCPUs (AMD EPYC).", "r²SCAN single point with exchange couplings (22 atoms, 7×7×7 k-mesh, spin-polarised): 7.6 min on 8 vCPUs (Intel Xeon).", "UppASD, classical Heisenberg Monte Carlo temperature scan with the model's ground state (6 spins and 3,628 couplings per cell, supercells of some thousands of spins): 11 min on 2 vCPUs (Intel Xeon).", "Together these used 85 vCPU-minutes."]}}